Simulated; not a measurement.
{"formula": "C4H6N6O6", "space_group": "P-1", "property": "Bader charges", "method": {"name": "r²SCAN+rVV10, with Bader's analysis of the density", "program": "our DFT code", "known_error": "In our tests on over 100 crystals, our DFT code's and VASP's mean charges of an element differed by 0.01 e in the median, and by about 0.3 e at most, in perchlorates, where our DFT code's match a calculation with all the electrons."}, "notes": ["Sites are numbered by element in the order of the structure's list, and are given only where an element's atoms differ by 0.05 e or more.", "A Bader charge is not an oxidation state: in a salt it's usually smaller, and in an alloy it also counts how the atoms share the space.", "Our own script averages the atoms' charges, and gives any maximum of the density on a bond between two like atoms of a non-metal or metalloid to those atoms.", "The remaining notes are on the crystal's structure and ground state.", "In a crystal of molecules, the gap in r²SCAN+rVV10 was typically 35 to 45% narrower than by G₀W₀ in our tests."], "structure": {"cell": {"a": 4.903, "b": 9.23, "c": 9.316, "alpha": 99.86, "beta": 99.1, "gamma": 99.57}, "sites": [["C", "2i", 0.0119, 0.0739, 0.4911], ["C", "2i", 0.0184, 0.4264, 0.9962], ["C", "2i", 0.1483, 0.6278, 0.9077], ["C", "2i", 0.1622, 0.8672, 0.4175], ["H", "2i", 0.2561, 0.1974, 0.3627], ["H", "2i", 0.2714, 0.3013, 0.8738], ["H", "2i", 0.2411, 0.0536, 0.8967], ["H", "2i", 0.2504, 0.4523, 0.4013], ["H", "2i", 0.4614, 0.0895, 0.7978], ["H", "2i", 0.4631, 0.4159, 0.2985], ["O", "2i", 0.0609, 0.8616, 0.9344], ["O", "2i", 0.1004, 0.6323, 0.4595], ["O", "2i", 0.3219, 0.3712, 0.3487], ["O", "2i", 0.337, 0.7999, 0.7833], ["O", "2i", 0.3584, 0.1352, 0.8682], ["O", "2i", 0.3958, 0.6926, 0.3178], ["N", "2i", 0.1868, 0.7718, 0.8719], ["N", "2i", 0.1878, 0.0956, 0.3948], ["N", "2i", 0.1948, 0.4002, 0.9005], ["N", "2i", 0.2249, 0.7219, 0.3959], ["N", "2i", 0.2749, 0.5223, 0.8468], ["N", "2i", 0.2802, 0.971, 0.35]], "relaxed_in": "r²SCAN+rVV10", "starting_structure": "a measured one from the Crystallography Open Database"}, "values": {"mean_charges_e": {"C": 0.75, "H": 0.61, "O": -0.74, "N": -0.38}, "charges_of_unlike_sites_e": {"C1": 0.52, "C2": 0.52, "C3": 0.98, "C4": 0.96, "O1": -0.5, "O2": -0.48, "O3": -1.23, "O4": -0.48, "O5": -1.23, "O6": -0.48, "N1": 0.33, "N2": -0.81, "N3": -0.82, "N4": 0.3, "N5": -0.63, "N6": -0.62}, "mean_basin_volumes_Å3": {"C": 7.5, "H": 1.9, "O": 15.9, "N": 10.6}}, "ground_state": {"method": "r²SCAN+rVV10", "program": "our DFT code", "energy_above_hull_meV_per_atom": 493, "magnetic_order": "none"}, "notes_on_the_results": {"notes": ["The remaining notes are on the crystal's structure and ground state.", "Its volume ends 10% smaller than in the measured structure from which it began. The calculation leaves out thermal and zero-point expansion."]}, "run_times": {"this_property": ["Our DFT code, r²SCAN+rVV10 single point with Bader charges (44 atoms, 108 k-points): 19 s on 16 vCPUs (AMD EPYC)."]}}